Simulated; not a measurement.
{"formula": "HfP2S6", "space_group": "R3", "property": "band gap", "method": {"name": "HSE06, without phonons or spin–orbit coupling, but for the values that name the coupling", "program": "dft", "known_error": "In our tests on 150 semiconductors to which it gave 1 to 4 eV, HSE06 missed the measured gap by 0.3 eV on average, and was up to about 1 eV too narrow in ionic ones."}, "notes": ["HSE06's band edges were sought on its k-mesh, at points where the ground state's bands lie at or near their edges, and where its own levels pointed to a narrower gap. So a place that symmetry doesn't fix is usually taken from those bands, and is only rough.", "The change that spin–orbit coupling makes to the gap is from HSE06 made self-consistent with it.", "Coordinates of k are in the reciprocal axes of the conventional cell."], "values": {"band_gap_eV": 2.92, "gap_type": "indirect", "valence_top_at": "near k = (0.7, −0.38, 0.06)", "conduction_bottom_at": "near k = (0.29, 0.24, 0.13)", "least_direct_gap_eV": 2.96, "least_direct_gap_at": "near k = (0.62, −0.33, 0.07)", "band_gap_with_spin_orbit_eV": 2.87, "least_direct_gap_with_spin_orbit_eV": 2.92}, "structure": {"cell": {"a": 6.117, "c": 19.374}, "sites": [["Hf", "3a", 0, 0, 0], ["P", "3a", 0, 0, 0.2765], ["P", "3a", 0, 0, 0.3893], ["S", "9b", -0.001, 0.3611, 0.751], ["S", "9b", 0.0008, 0.636, 0.5816]], "relaxed_in": "r²SCAN+rVV10", "starting_structure": "a calculated one from the Alexandria database"}, "ground_state": {"method": "r²SCAN+rVV10", "program": "dft", "energy_above_hull_meV_per_atom": 0, "band_gap_eV": 2.29, "band_gap_with_spin_orbit_eV": 2.23, "magnetic_order": "none"}, "notes_on_the_results": {"notes": ["At their nearest, the two edges' k-points lie 0.19 Å⁻¹ apart."]}, "run_times": {"this_property": ["HSE06 single point with band energies (9 atoms, 4×4×4 k-mesh, bands at 3 k-points): 29 s on 16 vCPUs (AMD EPYC).", "HSE06 single point with band energies (9 atoms, 25 k-points, bands at 4 k-points): 15 s on 16 vCPUs (AMD EPYC).", "HSE06+SOC single point with band energies (9 atoms, 25 k-points, bands at 4 k-points): 87 s on 16 vCPUs (AMD EPYC).", "Together these used 35 vCPU-minutes."]}}